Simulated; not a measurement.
{"formula": "BaSbF7", "space_group": "P-1", "property": "lattice thermal conductivity", "of": {"temperature_K": 600}, "method": {"name": "the phonons' Boltzmann equation with three-phonon, four-phonon and isotope scattering, and wave-like tunnelling between branches, on forces from r²SCAN", "program": "The DFT code, phono3py 4.13 and FourPhonon 1.3, with our own scripts for the force constants", "known_error": "In our tests near 300 K, some in PBEsol, crystals that were too anharmonic for this method or had imaginary modes came out at 0.3 to 4 times the measured value."}, "notes": ["The crystal is taken as perfectly ordered, and any mixing of its elements on one kind of site, as in a solid solution, would usually lower the conductivity, and greatly if their masses differ widely.", "Wavevectors q are in the reciprocal axes of the conventional cell.", "The values leave out spin–orbit coupling.", "The remaining notes are on the crystal's structure and ground state.", "The gap of a halide in r²SCAN is typically 25 to 35% too narrow, by our tests."], "caution": "Some of these results are doubtful; see the notes after them.", "structure": {"cell": {"a": 4.814, "b": 7.635, "c": 7.823, "alpha": 107.24, "beta": 102.82, "gamma": 90.29}, "sites": [["Ba", "2i", 0.1641, 0.3441, 0.2804], ["Sb", "2i", 0.3541, 0.1822, 0.7834], ["F", "2i", 0.0667, 0.0553, 0.8434], ["F", "2i", 0.1143, 0.1814, 0.5569], ["F", "2i", 0.2111, 0.4054, 0.9062], ["F", "2i", 0.2892, 0.5657, 0.6055], ["F", "2i", 0.3516, 0.6897, 0.2654], ["F", "2i", 0.4107, 0.8027, 0.9815], ["F", "2i", 0.4892, 0.9537, 0.6758]], "relaxed_in": "r²SCAN", "starting_structure": "a guess, made by putting other elements into another crystal's structure, and relaxing or resizing it with learned potentials"}, "values": {"conductivity_W_per_m_K": null}, "ground_state": {"method": "r²SCAN", "program": "dft", "energy_above_hull_meV_per_atom": 0, "magnetic_order": "none"}, "notes_on_the_results": {"notes": ["The conductivity isn't settled, since at 600 K the calculated widths of its phonons are on average 14.9% of their frequencies, and we trust this perturbation theory only up to 8%. Without four-phonon scattering, whose calculated rates are unsure once they are so high, the mean width would be 6.0%. The fitted force constants give no imaginary phonon.", "The solution itself came to 0.57 W/(m K), as a mean over directions. That and the figures below may be far off, and count as no values. In our tests, crystals that were too anharmonic mostly came out at 0.4 to 0.9 times their measured conductivities, but CuI at 4 times. The force constants were fitted to the forces in 142 randomly displaced supercells, with Born charges found by perturbation theory with r²SCAN.", "By direction, the solution came to 0.70 W/(m K) along a, 0.50 along b and 0.53 along c, and its principal values are 0.49, 0.52 and 0.70. The lowest lies 26° from the normal to a and c.", "The heat capacity is 2.65 MJ/(m³ K). In displacements as large as classical thermal motion's, the cubic forces are 25% of the harmonic ones. The strongest bonds set that figure, which says little of a loosely held atom. Over all the modes, most of which carry little heat, the phonons' widths are on average 14.9% of their frequencies, and would be 6.0% without four-phonon scattering. Four-phonon collisions make 34% of the scattering of those that carry the heat.", "Half of the heat is carried by phonons below 37 cm⁻¹, and nine tenths below 262, in a spectrum that reaches 690 and whose widest gap runs from 339 to 548. Half is carried by free paths of over 1.7 nm, in modes that hold 1.1% of the heat capacity. Half is carried by phonons that are faster than 1.6 km/s, and half by those that live longer than 1.0 ps. These medians follow whichever modes still carry the heat, so more scattering can raise them.", "By frequency, in steps of 50 cm⁻¹ from zero, the shares of the heat are 62, 15, 4, 4, 3, 4 and 3%, with 4% above 350. By branch, counted from the lowest at each wavevector, the first 6 carry 20, 23, 21, 2, 2 and 2%, and the other 48 together 29%.", "These are the 8 modes with the largest shares of the heat on this mesh of 441 wavevectors, each with its number of equivalent wavevectors, its frequency, speed and lifetime, and their joint share: branch 3 at q = (1/9, 0, 0), ×2, 29 cm⁻¹, 3.5 km/s, 2.9 ps, 2.6%; branch 3 at q = (0, 1/7, 0), ×2, 21 cm⁻¹, 3.2 km/s, 3.6 ps, 2.2%; branch 3 at q = (0, 1/7, −1/7), ×2, 27 cm⁻¹, 3.4 km/s, 2.6 ps, 1.9%; branch 3 at q = (0, 0, 1/7), ×2, 20 cm⁻¹, 2.9 km/s, 3.6 ps, 1.8%; branch 3 at q = (1/9, 0, −1/7), ×2, 30 cm⁻¹, 3.3 km/s, 2.2 ps, 1.6%; branch 2 at q = (0, 1/7, 0), ×2, 12 cm⁻¹, 1.9 km/s, 6.0 ps, 1.2%; branch 3 at q = (1/9, −1/7, 0), ×2, 33 cm⁻¹, 3.1 km/s, 1.9 ps, 1.2%; branch 1 at q = (0, 1/7, 0), ×2, 11 cm⁻¹, 1.8 km/s, 5.7 ps, 1.1%. The modes nearest Γ also stand for the longer waves that the mesh misses, so their shares, and those of the lowest frequencies, depend on the mesh. The four-phonon rates are sampled at random, so the lifetime and share of a mode that is scattered mostly that way can be far off.", "It would be 33% higher without four-phonon scattering, the same with one isotope of each element, and the same by relaxation times, which treat every collision as resisting the flow. Tunnelling between modes gives 66% of it, or 0.37 W/(m K), which is left out of the shares of the heat above. Our own correction for the longest sound waves, which phono3py's mesh samples poorly, gives 4% of the conductivity. In grains of 100 nm, whose walls scatter every phonon, it is 0.56 W/(m K), or 98% as much. That includes 0.37 W/(m K) of tunnelling, which was calculated again with the walls' scattering added to the modes' widths. Of the heat in those grains, tunnelling aside, half is carried below 38 cm⁻¹ and nine tenths below 266, and the lowest three branches carry 62%. With tunnelling, the conductivity within such a grain is 0.69 W/(m K) along a, 0.50 along b and 0.52 along c. Tunnelling isn't calculated again for the mean values without four-phonon scattering and with one isotope of each element, but is held at 0.37 W/(m K).", "By the fitted force constants, the lowest optical mode at Γ is 49 cm⁻¹, moving the atoms mostly along a, with 48% of its kinetic energy on Ba, 35% on F and 16% on Sb; and the lowest mode of the waves that double the cell, at q = (0, 1/2, 0), is 32 cm⁻¹, moving the atoms mostly along c, with 56% of its kinetic energy on Ba, 24% on F and 20% on Sb. Under 40 cm⁻¹ the fit can be off by tens of cm⁻¹, and can hide a weak instability. A mode can be low because its atoms are heavy, so these shares needn't show which atom is held most loosely.", "At 600 K its phonons are strongly damped. Heat then also shifts their frequencies, which is left out, and can change the value by a third or more.", "A separate calculation of its harmonic spectrum, by frozen waves, found no imaginary mode at its own wavevectors."]}, "run_times": {"this_property": ["Drawing of randomly displaced supercells: 3 s on 4 vCPUs (AMD EPYC).", "r²SCAN single point, 120 runs: from 5 s (72 atoms, 4 k-points) to 20 s (90 atoms, 2×2×2 k-mesh) on 16 vCPUs, summing to 21 min.", "r²SCAN single point, 26 runs: from 15 s (54 atoms, 4 k-points) to 24 s (54 atoms, 6 k-points) on 4 vCPUs (AMD EPYC), summing to 8.1 min.", "r²SCAN DFPT permittivity and Born charges with their ground state (18 atoms, 45 k-points, further k-points of its own for the field's response): 33 s on 16 vCPUs (AMD EPYC).", "phono3py and FourPhonon, phonon Boltzmann transport with three-phonon scattering and randomly sampled four-phonon processes, after a fit of force constants to given forces (18 atoms, 441 three-phonon q-points): 21 min on 16 vCPUs (AMD EPYC).", "Together these used 12 vCPU-hours."]}}